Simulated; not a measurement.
{"formula": "Eu3S4", "space_group": "I-43d", "property": "the band gap in LAK, TASK, mTASK or HLE17, semilocal stand-ins for a hybrid", "method": {"name": "a meta-GGA made for gaps, starting from the crystal as relaxed in r²SCAN", "program": "VASP 6.6.1", "settings": {"functional": "LAK"}, "run_in": "LAK", "in_general": "Each meta-GGA is self-consistent on the ground state's structure and magnetic order, without spin–orbit coupling. Against measured gaps, our mean signed errors for s–p semiconductors and for insulators over 4.5 eV were: TASK +0.1 and −0.5 eV, mTASK +0.4 and +0.5, LAK −0.2 and −2.4, HLE17 −0.3 and −1.7, and r²SCAN −0.6 and −2.5. All were low for oxides with empty d shells, and TASK averaged −0.7 in oxides and fluorides. VASP gives the levels, and our own scripts find the band edges. Any check in GPAW calls Libxc through a wrapper of our own for LAK and HLE17, and makes some of its PAW files afresh.", "caveats": ["In an insulator, potentials of this kind put the f levels of Eu too near the Fermi level. So a real gap that involves them usually comes out too small, and is often missing where the shell holds electrons.", "The ground state's runs didn't search the filling of the open d or f shell, so a state of lower energy, perhaps with a gap, may have been missed."]}, "notes": ["In an insulator, potentials of this kind put the f levels of Eu too near the Fermi level. So a real gap that involves them usually comes out too small, and is often missing where the shell holds electrons."], "structure": {"cell": {"a": 8.576}, "sites": [["Eu", "12a", 0.375, 0, 0.25], ["S", "16c", 0.0724, 0.0724, 0.0724]], "relaxed_in": "r²SCAN", "starting_structure": "a measured one from the Crystallography Open Database"}, "values": {"band_gap_in_LAK_in_eV": 0, "excess_of_the_least_direct_gap_over_the_band_gap_in_LAK_in_eV": null}, "notes_on_the_results": {"notes": ["Band gap in LAK, by VASP, on the structure and in the magnetic order that r²SCAN gave: none, as the valence and conduction bands overlap, by at least 0.14 eV. It is a half-metal, with a gap of 3.59 eV in the minority spin. It keeps the ground state's symmetry and order of moments, so a gapped state with the orbitals or the charges ordered otherwise would be missed.", "Band gap in r²SCAN itself, by our DFT code in the ground state: none, as the valence and conduction bands overlap, by at least 0.14 eV.", "Moments within atomic spheres in LAK: Eu 6.49 μB (r²SCAN has 6.47), S 0.20 μB (r²SCAN has 0.19)."]}, "run_times": {"this_calculation": ["VASP, LAK ground state and band-edge search, including its r²SCAN start (14 atoms, 5×5×5 k-mesh, spin-polarised): 25 min on 16 vCPUs (AMD EPYC)."]}}